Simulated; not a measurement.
{"formula": "Ti5Ru3", "space_group": "P4/mmm", "property": "orbital make-up of the electronic states", "method": {"name": "r²SCAN, with Löwdin's projections of the states", "program": "our DFT code", "known_error": "In our tests on 61 crystals, our DFT code and VASP agreed within 0.05 eV on a centre and 1 point on a share nine times in ten, but another choice of orbitals often changes a share by 10 to 60% of itself, and typically moves a centre by 0.1 eV, or by 0.3 for an early metal's d and 0.7 for a metal's p."}, "notes": ["Our DFT code projects the states on free atoms' orbitals, made orthogonal by Löwdin's method, and our own script averages over energy, so counts and shares are approximate.", "A shell's centre is the mean energy of the middle 80% of its filled states, over all its element's atoms, and its marks are the means around their 10% and 90% points. Its count includes its share of the bonds, so a formally empty shell has one too.", "Energies are from the Fermi level, and states are counted down to −12 eV, or −17 for Ti 3d. A shell may have gaps between its marks, so its centre is a mean and needn't be a level. Weight in a distant band can pull a mark far out, and the centre too.", "Densities of states are of both spins, and are converged to about 5%, except beside narrow peaks and in dips. Those at the Fermi level are averaged over about 0.1 eV, so beside a steep edge they take in its tail.", "The rest of the states lies in shells that aren't named, such as most elements' outer s, or in no orbital, as between the atoms. Most metals' empty p shells aren't projected on, so their neighbours' counts and shares take in part of that weight."], "values": {"filled_shells": {"Ti 3d": {"electrons_per_atom": 2.9, "centre_eV": -1.74, "lower_mark_eV": -3.8, "upper_mark_eV": -0.3}, "Ru 4d": {"electrons_per_atom": 7.4, "centre_eV": -2.76, "lower_mark_eV": -4.1, "upper_mark_eV": -1.3}}, "states_at_the_fermi_level_per_eV_per_atom": 0.65, "mean_states_per_eV_per_atom_in_ranges_from_the_fermi_level": {"−1.5 to 0 eV": 0.96, "−0.3 to 0 eV": 0.88, "0 to 0.3 eV": 0.51, "0 to 1.5 eV": 0.76}, "shares_at_the_fermi_level_percent": {"Ti 3d": 66, "Ru 4d": 12, "the rest": 22}, "states_at_the_fermi_level_per_eV_per_atom_of_its_element": {"Ti 3d": 0.69, "Ru 4d": 0.21}}, "structure": {"cell": {"a": 3.073, "c": 12.664}, "sites": [["Ti", "1a", 0, 0, 0], ["Ti", "2g", 0, 0, 0.2394], ["Ti", "2h", 0.5, 0.5, 0.381], ["Ru", "1b", 0, 0, 0.5], ["Ru", "2h", 0.5, 0.5, 0.1215]], "relaxed_in": "r²SCAN", "starting_structure": "a calculated one from the Alexandria database"}, "ground_state": {"method": "r²SCAN", "program": "our DFT code", "energy_above_hull_meV_per_atom": 8, "magnetic_order": "none"}, "notes_on_the_results": {"notes": ["Within 1.5 eV of the Fermi level the density of states, per eV and atom and averaged over about 0.1 eV, is highest (1.95) at +1.45 eV. Within 1.5 eV of the Fermi level it is lowest (0.35) at +0.70 eV."]}, "run_times": {"this_property": ["Our DFT code, r²SCAN single point with density of states (8 atoms, 432 k-points, 2,646-point k-mesh for the density of states): 11 s on 16 vCPUs (AMD EPYC)."]}}